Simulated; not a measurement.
{"formula": "AuSe2", "space_group": "P2_1/m", "property": "orbital make-up of the electronic states", "method": {"name": "r²SCAN, with Löwdin's projections of the states", "program": "our DFT code", "known_error": "In our tests on 61 crystals, our DFT code and VASP agreed within 0.05 eV on a centre and 1 point on a share nine times in ten, but another choice of orbitals often changes a share by 10 to 60% of itself, and typically moves a centre by 0.1 eV, or by 0.3 for an early metal's d and 0.7 for a metal's p."}, "notes": ["Our DFT code projects the states on free atoms' orbitals, made orthogonal by Löwdin's method, and our own script averages over energy, so counts and shares are approximate.", "A shell's centre is the mean energy of the middle 80% of its filled states, over all its element's atoms, and its marks are the means around their 10% and 90% points. Its count includes its share of the bonds, so a formally empty shell has one too.", "Energies are from the Fermi level, and states are counted down to −12 eV, or −17 for Se 4p. A shell may have gaps between its marks, so its centre is a mean and needn't be a level. Weight in a distant band can pull a mark far out, and the centre too.", "Densities of states are of both spins, and are converged to about 5%, except beside narrow peaks and in dips. Those at the Fermi level are averaged over about 0.1 eV, so beside a steep edge they take in its tail.", "The rest of the states lies in shells that aren't named, such as most elements' outer s, or in no orbital, as between the atoms. Most metals' empty p shells aren't projected on, so their neighbours' counts and shares take in part of that weight.", "These states are calculated without spin–orbit coupling, which would split Au 5d and Se 4p."], "structure": {"cell": {"a": 4.458, "b": 7.817, "c": 8.273, "beta": 92.15}, "sites": [["Au", "2a", 0, 0, 0], ["Au", "2e", 0.409, 0.25, 0.6476], ["Se", "2e", 0.3335, 0.25, 0.9436], ["Se", "2e", 0.4149, 0.25, 0.3482], ["Se", "4f", 0.081, 0.0074, 0.3003]], "relaxed_in": "r²SCAN", "starting_structure": "a calculated one, made by putting other elements into a structure from the Materials Project or the Crystallography Open Database and relaxing it with the learned potential PET-OMat"}, "values": {"filled_shells": {"Au 5d": {"electrons_per_atom": 9.4, "centre_eV": -4.44, "lower_mark_eV": -6.3, "upper_mark_eV": -2.7}, "Se 4p": {"electrons_per_atom": 4.3, "centre_eV": -3.78, "lower_mark_eV": -6.9, "upper_mark_eV": -1.1}}, "states_at_the_fermi_level_per_eV_per_atom": 0.041, "mean_states_per_eV_per_atom_in_ranges_from_the_fermi_level": {"−1.5 to 0 eV": 0.4, "−0.3 to 0 eV": 0.051, "0 to 0.3 eV": 0.068, "0 to 1.5 eV": 0.32}, "shares_at_the_fermi_level_percent": {"Se 4p": 70, "Au 5d": 20, "the rest": 10}, "states_at_the_fermi_level_per_eV_per_atom_of_its_element": {"Au 5d": 0.025, "Se 4p": 0.044}}, "ground_state": {"method": "r²SCAN", "program": "our DFT code", "energy_above_hull_meV_per_atom": 30, "magnetic_order": "none"}, "notes_on_the_results": {"notes": ["Within 1.5 eV of the Fermi level the density of states, per eV and atom and averaged over about 0.1 eV, is highest (0.72) at −1.30 eV. Within 1.5 eV of the Fermi level it is lowest (0.032) at +0.05 eV."]}, "run_times": {"this_property": ["Our DFT code, r²SCAN single point with density of states (12 atoms, 200 k-points, 1,080-point k-mesh for the density of states): 56 s on 16 vCPUs (AMD EPYC)."]}}